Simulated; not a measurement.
{"formula": "MgZnSe2", "space_group": "Pmn2_1", "property": "point defect", "of": {"defect": "Co on Mg's site"}, "method": {"name": "r²SCAN+rVV10 supercell at one k-point, searched from several starting structures in PBEsol, corrected for its size, and set against HSE06's band edges", "program": "VASP 6.6.1, with our DFT code for the band edges and the permittivity, and pydefect 0.10.1 for the correction", "known_error": "Twenty-nine levels of Ti to Cu, nearly all in tetrahedral semiconductors, were 0.2 eV from measured ones on average, but both in gaps of over 3.5 eV were 0.8 too high; formation energies were 0.5 eV off for Schottky and Frenkel pairs, nearly all in halides, and a like calculation of neutral oxygen vacancies was 0.8 eV off."}, "notes": ["Charges from +3 to −3 were calculated, in a supercell of 48 atoms whose images lie 9.8 Å apart. There, at one mean-value k-point, away from Γ, VASP relaxed 37 defect structures with PBEsol, and then, with r²SCAN+rVV10, the best at each charge that the defect held. A relaxation stops, often at its first step in the second functional, once it is predicted to gain under 4 meV more in the first or 8 meV in the second, and that gain is counted. One that runs out of steps may have up to 50 meV left. The size correction (after Kumagai and Oba) uses a static permittivity of 7.6 to 8.2 by axis.", "Where Co has a partly filled d or f shell, its levels are less sure, since r²SCAN misplaces such a shell.", "The remaining notes are on the crystal's structure and ground state.", "The gap in r²SCAN+rVV10 is typically 20 to 30% too narrow, by our tests."], "caution": "Some of these results are doubtful; see the notes after them.", "values": {"host_band_gap_eV": 3.01, "stable_charges": [1, 0, -1], "transition_levels": [{"charges": "+1/0", "above_valence_band_eV": 0.18, "below_conduction_band_eV": 2.83}, {"charges": "0/-1", "above_valence_band_eV": 2.69, "below_conduction_band_eV": 0.32}], "formation_energy_with_fermi_level_at_valence_band_top_eV": {"+2": 0.61, "+1": -0.04, "0": 0.14, "-1": 2.82}, "formation_energy_with_fermi_level_in_mid_gap_eV": 0.14, "growth_for_these_energies": {"favours_the_defect": "most", "chemical_potentials_from_elements_at_0_K_eV": {"Co": 0.0, "Mg": -2.34}, "in_equilibrium_with": ["the phases into which the crystal would decompose, in its place", "elemental Co", "solid MgSe from the Materials Project", "solid Co₃Se₄ from the Materials Project"]}, "unpaired_electrons": {"+1": 4, "0": 3, "-1": 2}, "capture_of_a_carrier": {"charge_before": -1, "captures": "hole", "zero_phonon_line_eV": 2.68, "relaxation_energy_eV": 0.25, "mean_phonon_energy_meV": 28, "huang_rhys_factor": 9.0, "classical_barrier_to_nonradiative_capture_eV": 5.96, "emission_peak_if_radiative_eV": 2.44, "emission_width_at_300_K_eV": 0.28}}, "structure": {"cell": {"a": 4.079, "b": 7.131, "c": 6.657}, "sites": [["Mg", "2a", 0, 0.0864, 0], ["Zn", "2a", 0, 0.4209, 0.499], ["Se", "2a", 0, 0.0958, 0.6168], ["Se", "2a", 0, 0.4262, 0.129]], "relaxed_in": "r²SCAN+rVV10", "starting_structure": "a calculated one from the Alexandria database"}, "ground_state": {"method": "r²SCAN+rVV10", "program": "our DFT code", "energy_above_hull_meV_per_atom": 27, "magnetic_order": "none"}, "notes_on_the_results": {"notes": ["Aligned by the mean electrostatic potential, HSE06's valence-band top lies 0.34 eV below r²SCAN+rVV10's, and its conduction-band bottom 0.18 eV above r²SCAN+rVV10's, whose gap is 2.50 eV with the supercell's settings. Unless it is said below, a deep level stays put while those edges move, so its depth changes by that edge's shift.", "At a charge of +1, with four unpaired electrons and 76% of the atoms' spin on one Co, it has 4 Se at 2.38 to 2.41 Å, where Mg had 4 Se at 2.54 to 2.57 Å. At a charge of 0, with three unpaired electrons and 91% of the atoms' spin on one Co, it has 4 Se at 2.43 Å, where Mg had 4 Se at 2.54 to 2.57 Å. At a charge of −1, with two unpaired electrons and 97% of the atoms' spin on one Co, it has 4 Se at 2.40 to 2.47 Å, where Mg had 4 Se at 2.54 to 2.57 Å.", "These energies put the crystal 27 meV per atom above its competing phases of other formulas, which is within the functional's error, so it is taken as level with them, which narrows the chemical potentials' range or fixes them.", "At a charge of −1 the defect can capture a hole from the valence-band top, which frees 2.68 eV. The atoms then move, by 2.2 amu^½ Å in mass-weighted distance, and give 0.25 eV to phonons, so the emission peaks at 2.44 eV. Of that relaxation, 0.12 eV is the correction for the cell's size, mostly for the ions' polarisation beyond it. The motion and its forces are only those within the cell. By the forces that set off that motion, the phonons' mean energy is 28 meV, and so the Huang–Rhys factor is 9.0. That makes the band 0.20 eV wide at half its height in the cold, and 0.28 eV at 300 K. The two states' parabolas cross 6.0 eV up, which is the classical barrier to capture without light. Any error in HSE06's gap passes into these energies. Stiff modes rule the phonons' mean energy, so the Huang–Rhys factor is a lower bound. This isn't the light of a transition within Co's own d or f shells, which wasn't calculated. In our tests in GaN, this method's emission peaks were 0.15 to 0.9 eV too low.", "With the Fermi level at the valence-band top, the formation energy is 1.20 eV at a charge of +3 and 12.22 eV at −3. By these runs those charges are never stable, and in a larger cell the defect may not keep them.", "With the Fermi level less than 0.04 eV above the valence-band top, or less than 0.19 eV below the conduction-band bottom, its energy is below zero, so it would form until it had pushed the Fermi level back.", "At a charge of +2, where it isn't stable, the last carriers may be the band's own, which only so small a cell holds near the defect. The level (+1/0) lies inside r²SCAN's own valence band, and would leave the gap if it moved with that edge to HSE06's. Only the nearest neighbours are listed, so longer bonds may be left out. HSE06 often makes so wide a gap too narrow, by a few tenths of an eV or, in the widest, by over 2 eV, so levels may lie further from one edge or both than is given, and one just inside the true gap may be missed. The edges' error also passes into the formation energies of charged states, and of those with a shallow or localised carrier.", "Another form of this crystal is 3 meV per atom lower, so this one may be unstable to a distortion that this supercell can't hold."]}, "run_times": {"this_property": ["Our DFT code, r²SCAN single point, 2 runs (8 atoms): 9 s (54 k-points) and 15 s (192 k-points) on 4 vCPUs (AMD EPYC).", "Our DFT code, r²SCAN single point with band energies, 3 runs (8 atoms): from 8 s (54 k-points, bands at 4 k-points) to 15 s (108 k-points, bands at 4 k-points) on 4 vCPUs (AMD EPYC), summing to 37 s.", "Our DFT code, HSE06 single point (8 atoms, 54 k-points): 28 s on 16 vCPUs (AMD EPYC).", "Our DFT code, r²SCAN DFPT Γ-point phonons, permittivity and Born charges with their ground state (8 atoms, 90 k-points, further k-points of its own for the field's response): 63 s on 16 vCPUs (AMD EPYC).", "pydefect, finite-size charge corrections, 44 runs: 2 to 3 s each on 4 vCPUs (AMD EPYC), summing to 92 s.", "Its runs, timed or not, include those on the perfect crystal, and any on an element, but not those behind its hull of competing phases."]}}